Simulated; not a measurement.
{"formula": "MoCrIr2", "space_group": "Pmm2", "property": "electric field gradients and quadrupole couplings", "method": {"name": "r²SCAN", "program": "dft", "known_error": "These runs use the DFT code's usual PAW data, as the ground state did."}, "notes": ["The gradients are for atoms at rest. Vzz is the tensor's principal value of largest size. A coupling is the size of eQVzz/h, for the isotope's tabulated quadrupole moment Q (Stone, IAEA, INDC(NDS)-0833, 2021). A site's number counts its element's sites in the structure's order.", "Spin–orbit coupling is left out, which can move the gradients at and beside Ir. In our tests it moved some heavy elements' by next to nothing, and Bi's in Bi₂Se₃ by over half.", "The gradients are those of the magnetic state, whose order, uneven filling of the orbitals or slight distortion can give a site a gradient or an asymmetry that the structure's symmetry forbids. Where it makes a site's atoms differ, the largest is given. An NQR line leaves out the hyperfine field of that order, which would split it.", "The remaining notes are on the crystal's structure and ground state.", "r²SCAN puts the magnetic metals Cr, Fe and Co too low in energy beside many of their compounds, so one that has been made can seem unstable, most of all where that element is among its competing phases.", "r²SCAN can give a metal moments that are too large, or that the real one lacks, and can choose the wrong order."], "caution": "Some of these results are doubtful; see the notes after them.", "values": {"sites": {"Mo": {"Vzz_1e21_V_per_m2": -3.68, "asymmetry": 0.78, "isotope": "95Mo", "quadrupole_coupling_size_MHz": 1.96, "highest_NQR_line_MHz": 0.538}, "Cr": {"Vzz_1e21_V_per_m2": -1.48, "asymmetry": 0.6, "isotope": "53Cr", "quadrupole_coupling_size_MHz": 5.38, "highest_NQR_line_MHz": 2.85}, "Ir1": {"Vzz_1e21_V_per_m2": -5.57, "asymmetry": 0.48, "Vzz_axis": "along a (towards a neighbouring Ir)", "isotope": "191Ir", "quadrupole_coupling_size_MHz": 110, "highest_NQR_line_MHz": 57.0}, "Ir2": {"Vzz_1e21_V_per_m2": 8.5, "asymmetry": 0.58, "Vzz_axis": "along c", "isotope": "191Ir", "quadrupole_coupling_size_MHz": 168, "highest_NQR_line_MHz": 88.5}}}, "structure": {"cell": {"a": 2.743, "b": 4.382, "c": 4.727}, "sites": [["Mo", "1a", 0, 0, 0], ["Cr", "1b", 0, 0.5, 0.3492], ["Ir", "1c", 0.5, 0, 0.4838], ["Ir", "1d", 0.5, 0.5, 0.8415]], "relaxed_in": "r²SCAN", "starting_structure": "a calculated one from the Open Quantum Materials Database"}, "ground_state": {"method": "r²SCAN", "program": "dft", "energy_above_hull_meV_per_atom": 5, "magnetic_order": "antiferromagnetic"}, "notes_on_the_results": {"notes": ["At Ir1, a coarser mesh of k-points changes the gradient by 7%.", "By Löwdin's projections in the DFT code, Ir1's d orbitals hold 7.90 electrons, and dxy + dx²−y² − (dxz + dyz)/2 − dz² is 0.00, with z along the axis of Vzz; Ir2's d orbitals hold 7.89 electrons, and dxy + dx²−y² − (dxz + dyz)/2 − dz² is −0.09, with z along the axis of Vzz. These counts move charge from anions to cations, so they compare only between sites with like neighbours, and to about 0.03 electron. A positive imbalance makes Vzz more positive, but uneven p orbitals, which aren't counted, often outweigh it.", "The gradient at Ir1 and Ir2 is less sure than the known error says.", "At Mo and Cr, a coarser mesh of k-points may change the gradient by up to a quarter, or by 0.04 × 10²¹ V/m² where it is small."]}, "run_times": {"this_property": ["r²SCAN single point with electric field gradients (8 atoms, 16×16×16 k-mesh, spin-polarised): 4.0 min on 16 vCPUs (Intel Xeon).", "r²SCAN single point with electric field gradients on a coarser k-mesh as a check (8 atoms, 12×12×12 k-mesh, spin-polarised): 50 s on 16 vCPUs (Intel Xeon).", "r²SCAN single point (8 atoms, 768 k-points, spin-polarised): 29 s on 16 vCPUs (AMD EPYC).", "Together these used 86 vCPU-minutes."]}}